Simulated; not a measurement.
{"formula": "Ca3TaN3", "space_group": "Cmcm", "property": "electronic permittivity and Born charges", "method": {"name": "HSE06 perturbation theory, with the ions held, on the structure from r²SCAN", "program": "dft", "known_error": "In our tests of HSE06 on 19 crystals without moments, the electronic permittivity was typically 2% from the measured one, and at worst 35% too low."}, "notes": ["The indices and the reflectance, at normal incidence, hold well below the gap and above the vibrations, and the polarisability is by Clausius and Mossotti's relation. A single permittivity is a mean over directions, and the single index and the reflectance follow from the mean electronic permittivity. The principal indices are listed lowest first, and the birefringence is their spread.", "Tensors have x along a and y in the plane of a and b, and a Born tensor is that of the atom at its site's listed position, with a row for each direction of the field. An element's sites are numbered in the structure's order.", "The structure's stability wasn't tested in HSE06.", "The values leave out spin–orbit coupling."], "caution": "Some of these results are doubtful; see the notes after them.", "values": {"electronic_permittivity": 8.11, "refractive_index": 2.85, "principal_refractive_indices": [2.273, 2.299, 3.724], "birefringence": 1.451, "reflectance_below_the_gap": 0.231, "electronic_polarisability_Å3_per_formula_unit": 20.1, "electronic_permittivity_tensor": [[5.29, 0, 0], [0, 5.16, 0], [0, 0, 13.9]], "born_charges_e": [{"site": "Ca1", "mean": 2.71, "tensor": [[2.83, 0, 0], [0, 2.33, 0], [0, 0, 2.98]]}, {"site": "Ca2", "mean": 2.33, "tensor": [[1.88, -0.51, 0], [-0.39, 2.16, 0], [0, 0, 2.94]]}, {"site": "Ta", "mean": -0.56, "tensor": [[2.66, 0, 0], [0, 1.78, 0], [0, 0, -6.12]]}, {"site": "N1", "mean": -2.28, "tensor": [[-2.26, 0, 0], [0, -3.84, 0], [0, 0, -0.73]]}, {"site": "N2", "mean": -2.26, "tensor": [[-3.49, 0.66, 0], [0.52, -2.3, 0], [0, 0, -1.0]]}]}, "structure": {"cell": {"a": 8.738, "b": 10.627, "c": 5.146}, "sites": [["Ca", "4c", 0, 0.107, 0.25], ["Ca", "8g", 0.2194, 0.3889, 0.25], ["Ta", "4c", 0, 0.6918, 0.25], ["N", "4c", 0, 0.874, 0.25], ["N", "8g", 0.2032, 0.6174, 0.25]], "relaxed_in": "r²SCAN", "starting_structure": "a calculated one, made by putting other elements into a structure from the Materials Project or the Crystallography Open Database and relaxing it with the learned potential PET-OMat"}, "ground_state": {"method": "r²SCAN", "program": "dft", "energy_above_hull_meV_per_atom": 17, "magnetic_order": "none"}, "notes_on_the_results": {"notes": ["Where the gap without exact exchange is narrow or closed, as it is here, HSE06's electronic permittivity can be far off.", "The remaining notes are on the crystal's structure and ground state.", "At its size, the gap in r²SCAN is typically 20 to 40% too narrow, by our tests, and can be under half the real one."]}, "run_times": {"this_property": ["HSE06 single point (14 atoms, 48 k-points): 18 s on 16 vCPUs (AMD EPYC).", "HSE06 DFPT permittivity and Born charges with their ground state (14 atoms, 48 k-points, 576-point k-mesh for the field's response in a reduced basis, 12-point k-mesh for the exact exchange in that response): 31 min on 32 vCPUs (Intel Xeon).", "Together these used 16 vCPU-hours."]}}